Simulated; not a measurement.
{"formula": "CsMn2P2", "space_group": "I4/mmm", "property": "electric field gradients and quadrupole couplings", "method": {"name": "r²SCAN", "program": "dft", "known_error": "In our tests on 74 crystals, none a known magnet or with a U, 83 quadrupole couplings lay typically 10% from the measured ones, but small ones can be far off, and in four salts with nearly degenerate d orbitals Fe's Mössbauer splittings were mostly 1.6 to 3 times too large."}, "notes": ["The gradients are for atoms at rest. Vzz is the tensor's principal value of largest size. A coupling is the size of eQVzz/h, for the isotope's tabulated quadrupole moment Q (Stone, IAEA, INDC(NDS)-0833, 2021).", "The gradients are those of the magnetic state, whose order, uneven filling of the orbitals or slight distortion can give a site a gradient or an asymmetry that the structure's symmetry forbids. Where it makes a site's atoms differ, the largest is given. An NQR line leaves out the hyperfine field of that order, which would split it.", "The remaining notes are on the crystal's structure and ground state.", "r²SCAN can give a metal moments that are too large, or that the real one lacks, and can choose the wrong order.", "r²SCAN's large moments on Mn made several metals' volumes over 5% too large in our tests."], "caution": "Some of these results are doubtful; see the notes after them.", "structure": {"cell": {"a": 4.178, "c": 13.954}, "sites": [["Cs", "2a", 0, 0, 0], ["Mn", "4d", 0, 0.5, 0.25], ["P", "4e", 0, 0, 0.3319]], "relaxed_in": "r²SCAN", "starting_structure": "a measured one from the Crystallography Open Database"}, "values": {"sites": {"Cs": {"Vzz_1e21_V_per_m2": -6.22, "asymmetry": 0.0, "isotope": "133Cs", "quadrupole_coupling_size_MHz": 0.516, "highest_NQR_line_MHz": 0.111}, "Mn": {"Vzz_1e21_V_per_m2": 5.0, "asymmetry": 0.0, "Vzz_axis": "along c", "isotope": "55Mn", "quadrupole_coupling_size_MHz": 39.9, "highest_NQR_line_MHz": 12.0}, "P": {"Vzz_1e21_V_per_m2": 2.22, "asymmetry": 0.0}}}, "ground_state": {"method": "r²SCAN", "program": "dft", "energy_above_hull_meV_per_atom": 0, "magnetic_order": "antiferromagnetic"}, "notes_on_the_results": {"notes": ["By Löwdin's projections, Mn's d orbitals hold 5.57 electrons, and dxy + dx²−y² − (dxz + dyz)/2 − dz² is +0.07, with z along the axis of Vzz. These counts move charge from anions to cations, so they compare only between sites with like neighbours, and to about 0.03 electron. A positive imbalance makes Vzz more positive, but uneven p orbitals, which aren't counted, often outweigh it.", "At Cs and P, a coarser mesh of k-points may change the gradient by up to a quarter, or by 0.04 × 10²¹ V/m² where it is small."]}, "run_times": {"this_property": ["r²SCAN single point with electric field gradients, 2 runs (10 atoms, spin-polarised): 8 s (726 k-points) and 16 s (1,568 k-points) on 16 vCPUs (AMD EPYC).", "r²SCAN single point (10 atoms, 392 k-points, spin-polarised): 12 s on 16 vCPUs (AMD EPYC).", "Together these used 9.6 vCPU-minutes."]}}